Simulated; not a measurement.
{"formula": "RbGeSbBr6", "space_group": "P312", "property": "orbital make-up of the electronic states", "method": {"name": "r²SCAN+rVV10, with Löwdin's projections of the states", "program": "our DFT code", "known_error": "In our tests on 61 crystals, our DFT code and VASP agreed within 0.05 eV on a centre and 1 point on a share nine times in ten, but another choice of orbitals often changes a share by 10 to 60% of itself, and typically moves a centre by 0.1 eV, or by 0.3 for an early metal's d and 0.7 for a metal's p."}, "notes": ["Our DFT code projects the states on free atoms' orbitals, made orthogonal by Löwdin's method, and our own script averages over energy, so counts and shares are approximate.", "A shell's centre is the mean energy of the middle 80% of its filled states, over all its element's atoms, and its marks are the means around their 10% and 90% points. Its count includes its share of the bonds, so a formally empty shell has one too.", "Energies are from the valence-band top, and states are counted down to −17 eV. A shell may have gaps between its marks, so its centre is a mean and needn't be a level. Weight in a distant band can pull a mark far out, and the centre too.", "The shares of the highest filled and the lowest empty state are means over any states that are degenerate with them. Those within 0.3 eV can differ, since a flatter band nearby can outweigh that state.", "The rest of the states lies in shells that aren't named, such as most elements' outer s, or in no orbital, as between the atoms. Most metals' empty p shells aren't projected on, so their neighbours' counts and shares take in part of that weight.", "These states are calculated without spin–orbit coupling, which would split Br 4p, Rb 4p and Sb 5p.", "The remaining notes are on the crystal's structure and ground state.", "The gap of a halide in r²SCAN+rVV10 is typically 25 to 35% too narrow, by our tests.", "With spin–orbit coupling a gap in r²SCAN+rVV10 is usually too narrow, so it needn't be nearer the real one than the gap without."], "values": {"filled_shells": {"Rb 4p": {"electrons_per_atom": 6.0, "centre_eV": -9.71, "lower_mark_eV": -9.8, "upper_mark_eV": -9.7}, "Ge 4s": {"electrons_per_atom": 2.0, "centre_eV": -5.74, "lower_mark_eV": -8.5, "upper_mark_eV": -0.1}, "Ge 4p": {"electrons_per_atom": 1.6, "centre_eV": null, "lower_mark_eV": null, "upper_mark_eV": -2.3}, "Sb 5s": {"electrons_per_atom": 2.0, "centre_eV": -7.43, "lower_mark_eV": -11.1, "upper_mark_eV": -0.2}, "Sb 5p": {"electrons_per_atom": 2.1, "centre_eV": null, "lower_mark_eV": null, "upper_mark_eV": -2.8}, "Br 4p": {"electrons_per_atom": 5.4, "centre_eV": -1.91, "lower_mark_eV": -3.8, "upper_mark_eV": -0.7}}, "shares_within_0.3_eV_of_the_valence_band_top_percent": {"Br 4p": 77, "Ge 4s": 12, "Sb 5s": 10, "the rest": 1}, "shares_within_0.3_eV_of_the_conduction_band_bottom_percent": {"Sb 5p": 50, "Br 4p": 23, "Ge 4p": 16, "the rest": 11}, "shares_of_the_highest_filled_state_percent": {"Br 4p": 75, "Ge 4s": 24, "the rest": 1}, "shares_of_the_lowest_empty_state_percent": {"Sb 5p": 41, "Ge 4p": 23, "Br 4p": 16, "the rest": 21}}, "structure": {"cell": {"a": 7.227, "c": 7.264}, "sites": [["Rb", "1a", 0, 0, 0], ["Ge", "1d", "1/3", "2/3", 0.5], ["Sb", "1f", "2/3", "1/3", 0.5], ["Br", "6l", 0.001, 0.3766, 0.2718]], "relaxed_in": "r²SCAN+rVV10", "starting_structure": "a calculated one from the Alexandria database"}, "ground_state": {"method": "r²SCAN+rVV10", "program": "our DFT code", "energy_above_hull_meV_per_atom": 50, "magnetic_order": "none"}, "notes_on_the_results": {"notes": ["Part of Ge 4p lies far down, among the s bands, which pull its lower mark down to −13.9 eV, and can pull its centre too, which comes out at −4.05 eV, so neither is given as a value.", "Part of Sb 5p lies far down, among the s bands, which pull its lower mark down to −12.4 eV, and can pull its centre too, which comes out at −4.34 eV, so neither is given as a value.", "The highest energy at which Rb 4p holds most of the states is −9.67 eV, and the next band begins 0.90 eV above that."]}, "run_times": {"this_property": ["Our DFT code, r²SCAN+rVV10 single point with density of states (9 atoms, 4×4×4 k-mesh, 648-point k-mesh for the density of states): 35 s on 16 vCPUs (Intel Xeon)."]}}